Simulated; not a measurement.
{"formula": "Ca2FeNb2O8", "space_group": "C2/c", "property": "band gap and magnetic moments under pressure", "method": {"name": "r²SCAN+U (U = 2.5 eV on Fe), from cells of slightly less and more volume with the shape and atoms relaxed, at 0 K", "program": "dft", "known_error": "In our tests of r²SCAN on nine mostly stiff crystals without moments, the gap's dE/d ln V was on average 1.0 eV from the measured one and its dE/dP 7 meV per GPa, though a soft crystal's error per GPa can be many times that, and those tests say nothing of a magnet's slopes."}, "notes": ["The remaining notes are on the crystal's structure and ground state.", "In our tests on oxides, the gap in r²SCAN with a U missed measured ones by 0.5 eV on average, and was about as often too wide as too narrow.", "r²SCAN+U can choose the wrong magnetic order, or give one to a crystal that really has none."], "caution": "The crystal's structure or ground state is in some doubt; see the notes after the results.", "structure": {"cell": {"a": 18.822, "b": 6.332, "c": 5.418, "beta": 91.99}, "sites": [["Ca", "8f", 0.2084, 0.1817, 0.2434], ["Fe", "4e", 0, 0.1428, 0.25], ["Nb", "8f", 0.1121, 0.3489, 0.751], ["O", "8f", 0.057, 0.1509, 0.5763], ["O", "8f", 0.0712, 0.377, 0.083], ["O", "8f", 0.1839, 0.4419, 0.504], ["O", "8f", 0.184, 0.1501, 0.8394]], "relaxed_in": "r²SCAN+U (U = 2.5 eV on Fe)", "starting_structure": "a calculated one from the Materials Project"}, "values": {"gap_slope_with_pressure_meV_per_GPa": -50.3, "gap_slope_with_log_volume_eV": 5.17, "least_direct_gap_slope_with_log_volume_eV": 5.25, "log_moment_slope_with_log_volume": -0.02, "hydrostatic_bulk_modulus_GPa": 103}, "ground_state": {"method": "r²SCAN+U", "program": "dft", "energy_above_hull_meV_per_atom": 89, "band_gap_eV": 2.3, "magnetic_order": "ferromagnetic", "kind_of_order_is_decided_in_this_method": false}, "notes_on_the_results": {"notes": ["With 2% less and more volume (steps of 0.02 in ln V), and the shape and atoms relaxed, in the same magnetic order, the pressure changes by +2.29 and −1.82 GPa, which is a bulk modulus of 103 GPa. Each 1% of volume changes a by 0.51%, b by 0.34% and c by 0.17%, and the angles too.", "The r²SCAN+U gap changes by −105 meV when squeezed and by +101 meV when stretched, so dE/d ln V is 5.17 eV and dE/dP is −50.3 meV per GPa.", "The least direct gap changes by −108 meV when squeezed and by +102 meV when stretched, so its dE/d ln V is 5.25 eV and its dE/dP is −51.1 meV per GPa.", "The integral of the spin density's size, which is 0.31 μB per atom, changes by +0.03% when squeezed and by −0.03% when stretched, so d ln m/d ln V is −0.02. The net moment doesn't change.", "The remaining notes are on the crystal's structure and ground state.", "The lowest calculated mixture of competing phases rests on the fitted energy of Fe, with which that metal's compounds are usually off by 0.1 eV for each of its atoms, and seldom by over 0.3. Alloys and other metal-rich compounds of Fe are left out in r²SCAN+U, and one of them might lower the mixture.", "The magnetic order is undecided, since the lowest states are too close to rank with confidence.", "The gap depends on the order: in r²SCAN+U and on the same k-points, another state, with opposed spins and no net moment, has a gap that is 0.08 eV wider."]}, "run_times": {"this_property": ["r²SCAN+U relaxation in a fixed cell, 9 runs (26 atoms, 120 k-points, spin-polarised): from 35 s (1 step) to 3.2 min (5 steps) on 16 vCPUs (Intel Xeon), summing to 19 min.", "r²SCAN+U single point with band energies, 3 runs (26 atoms, 120 k-points, bands at 52 k-points, spin-polarised): 62 to 81 s each on 16 vCPUs (Intel Xeon), summing to 3.5 min.", "Together these used 5.9 vCPU-hours."]}}